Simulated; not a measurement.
{"formula": "MgCdSi2As4", "space_group": "I-4", "property": "lattice thermal conductivity", "of": {"temperature_K": 600}, "method": {"name": "the phonons' Boltzmann equation with three-phonon, four-phonon and isotope scattering, and wave-like tunnelling between branches, on forces from r²SCAN", "program": "The DFT code, phono3py 4.13 and FourPhonon 1.3, with our own scripts for the force constants", "known_error": "In our test of r²SCAN near 300 K on 44 crystals that are bonded in three dimensions, it lay typically 13% above single crystals' measured values and 50% above polycrystals', and one in ten was off by a factor of 2."}, "notes": ["Mg and Cd are ordered here on sites with like surroundings, over which a real sample may mix them at random. The conductivity is the ordered model's. Scattering by disorder is left out, so the disordered alloy's may be several times lower, above all where it mixes unlike masses.", "The conductivity is a mean over directions, for the perfect lattice as it is at 0 K, whether or not that survives to this temperature.", "The force constants were fitted to the forces in 178 randomly displaced supercells, with Born charges found by perturbation theory with r²SCAN.", "The strongest bonds set the cubic forces' share, which says little of a loosely held atom.", "The carriers' medians are weighted by the heat that each mode carries, and that of the free path needn't be the product of the other two. These medians follow whichever modes still carry the heat, so more scattering can raise them.", "Branches are counted from the lowest at each wavevector.", "The phonons' mesh has 1,210 wavevectors, and a listed mode's share of the heat is that of all its equivalent wavevectors together. The modes nearest Γ also stand for the longer waves that the mesh misses, so their shares, and those of the lowest frequencies, depend on the mesh. The four-phonon rates are sampled at random, so the lifetime and share of a mode that is scattered mostly that way can be far off.", "Tunnelling between branches is in the conductivity, and is left out of the shares of the heat and of the medians.", "The grains' walls are taken to scatter every phonon. The values by axis within one grain have the bulk crystal's tunnelling.", "Wavevectors q are in the reciprocal axes of the conventional cell.", "The remaining notes are on the crystal's structure and ground state.", "The gap in r²SCAN is typically 20 to 30% too narrow, by our tests."], "structure": {"cell": {"a": 5.913, "c": 10.823}, "sites": [["Mg", "2a", 0, 0, 0], ["Cd", "2c", 0, 0.5, 0.25], ["Si", "2b", 0, 0, 0.5], ["Si", "2d", 0, 0.5, 0.75], ["As", "8g", 0.2114, 0.2535, 0.6229]], "relaxed_in": "r²SCAN", "starting_structure": "a calculated one from the Open Quantum Materials Database"}, "values": {"conductivity_W_per_m_K": 4.6, "conductivity_by_axis_W_per_m_K": {"a": 4.7, "b": 4.7, "c": 4.3}, "isotopically_pure_conductivity_W_per_m_K": 4.6, "conductivity_in_100_nm_grains_W_per_m_K": 2.3, "conductivity_by_axis_within_one_100_nm_grain_W_per_m_K": {"a": 2.5, "b": 2.5, "c": 2.0}, "frequency_below_which_heat_is_carried_in_100_nm_grains_cm-1": {"50%": 51, "90%": 142}, "percent_of_heat_by_the_lowest_three_branches_in_100_nm_grains": 60, "lattice_thermal_diffusivity_mm2_per_s": 2.7, "isochoric_heat_capacity_MJ_per_m3_K": 1.7, "heat_carriers": {"median_free_path_nm": 120, "median_speed_km_per_s": 2.5, "median_lifetime_ps": 38, "percent_of_heat_capacity_that_carries_half_the_heat": 0.39}, "frequency_below_which_heat_is_carried_cm-1": {"50%": 34, "90%": 113}, "percent_of_heat_by_frequency_cm-1": {"0 to 20": 21, "20 to 40": 41, "40 to 60": 17, "60 to 80": 4, "80 to 100": 5, "100 to 120": 4, "120 to 140": 3, "140 to 160": 3, "over 160": 3}, "percent_of_heat_by_branch": {"1": 31, "2": 30, "3": 19, "4": 2, "5": 3, "6": 3, "7 to 24": 12}, "modes_that_carry_the_most_heat": [{"branch": 2, "at": "q = (1/11, 0, 0)", "equivalent_wavevectors": 4, "frequency_cm-1": 16, "speed_km_per_s": 3.1, "lifetime_ps": 220, "percent_of_heat": 5.8}, {"branch": 3, "at": "q = (1/11, 0, 0)", "equivalent_wavevectors": 4, "frequency_cm-1": 25, "speed_km_per_s": 4.8, "lifetime_ps": 89, "percent_of_heat": 5.5}, {"branch": 1, "at": "q = (1/11, 0, 1/5)", "equivalent_wavevectors": 8, "frequency_cm-1": 17, "speed_km_per_s": 2.1, "lifetime_ps": 170, "percent_of_heat": 3.9}, {"branch": 3, "at": "q = (1/11, 0, 1/5)", "equivalent_wavevectors": 8, "frequency_cm-1": 40, "speed_km_per_s": 4.5, "lifetime_ps": 36, "percent_of_heat": 3.8}, {"branch": 1, "at": "q = (1/11, 0, 0)", "equivalent_wavevectors": 4, "frequency_cm-1": 14, "speed_km_per_s": 2.8, "lifetime_ps": 150, "percent_of_heat": 3.3}, {"branch": 2, "at": "q = (1/11, 0, 1/5)", "equivalent_wavevectors": 8, "frequency_cm-1": 25, "speed_km_per_s": 3.0, "lifetime_ps": 63, "percent_of_heat": 3.0}, {"branch": 1, "at": "q = (1/11, 1/11, 0)", "equivalent_wavevectors": 4, "frequency_cm-1": 18, "speed_km_per_s": 2.4, "lifetime_ps": 210, "percent_of_heat": 2.8}, {"branch": 2, "at": "q = (1/11, 1/11, 1/5)", "equivalent_wavevectors": 8, "frequency_cm-1": 25, "speed_km_per_s": 2.5, "lifetime_ps": 89, "percent_of_heat": 2.6}], "heat_capacity_weighted_anharmonic_linewidth_percent_of_frequency": 1.8, "cubic_forces_at_classical_thermal_displacements_percent_of_harmonic": 24, "four_phonon_percent_of_heat_carrying_phonons_scattering": 19, "tunnelling_percent_of_conductivity": 3}, "ground_state": {"method": "r²SCAN", "program": "dft", "energy_above_hull_meV_per_atom": 0, "magnetic_order": "none"}, "notes_on_the_results": {"notes": ["The conductivity would be 25% higher without four-phonon scattering, and 1% lower in the relaxation-time approximation.", "Our own correction for the longest sound waves, which phono3py's mesh samples poorly, gives 16% of the conductivity.", "Tunnelling isn't calculated again for the mean values without four-phonon scattering, with one isotope of each element and in grains, but is held at 0.12 W/(m K).", "By the fitted force constants, the lowest optical mode at Γ is 65 cm⁻¹, moving the atoms mostly perpendicular to c, with 52% of its kinetic energy on As and 36% on Cd; and the lowest mode of the waves that double the cell, at the zone-boundary point q = (0, 0, 1), is 50 cm⁻¹, moving the atoms mostly perpendicular to c, with 60% of its kinetic energy on Cd and 37% on As.", "A separate calculation of its harmonic spectrum, by frozen waves, found no imaginary mode at its own wavevectors."]}, "run_times": {"this_property": ["Drawing of randomly displaced supercells: 2 s on 4 vCPUs (AMD EPYC).", "r²SCAN single point, 96 runs: from 10 s (40 atoms, 9 k-points) to 24 s (40 atoms, 16 k-points) on 16 vCPUs, summing to 24 min.", "r²SCAN single point, 86 runs: from 18 s (24 atoms, 9 k-points) to 54 s (40 atoms, 6 k-points) on 4 vCPUs (AMD EPYC), summing to 44 min.", "r²SCAN DFPT permittivity and Born charges with their ground state (8 atoms, 75 k-points, 7×7×7 k-mesh for the density and further k-points of its own for the field's response): 52 s on 16 vCPUs (AMD EPYC).", "phono3py and FourPhonon, phonon Boltzmann transport with three-phonon scattering and randomly sampled four-phonon processes, after a fit of force constants to given forces (8 atoms, 1,210 three-phonon q-points): 2.5 min on 16 vCPUs (Intel Xeon).", "Together these used 10 vCPU-hours."]}}